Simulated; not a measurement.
{"formula": "Ni2PtZn", "space_group": "P4/mmm", "property": "magnetocrystalline anisotropy and orbital moments", "method": {"name": "r²SCAN with spin–orbit coupling, in the projected form, by second variation, summed by tetrahedra, without the spins' canting", "program": "dft", "known_error": "On 20 ferromagnetic metals in our tests, given their measured structures and orders, it had the measured easy direction for 16 and the anisotropy constant within a factor of two for 10, but another order can reverse its sign. r²SCAN has no unique form for spins that can tilt. On 60 random magnets with small cells, in the DFT code but with smearing, older PAW data and coarser k-meshes, the spin–orbit part in its multicollinear form, which we trust less, differed from the projected form's by a median of 21%, and had the other sign for 6."}, "notes": ["With so heavy an element, second variation can be a third off a self-consistent result.", "The anisotropy is for 0 K, and includes the dipolar energy. We haven't tested the orbital moments against measurements.", "The remaining notes are on the crystal's structure and ground state.", "r²SCAN can give a metal moments that are too large, or that the real one lacks, and can choose the wrong order."], "structure": {"cell": {"a": 3.643, "c": 3.739}, "sites": [["Ni", "2e", 0, 0.5, 0.5], ["Pt", "1a", 0, 0, 0], ["Zn", "1c", 0.5, 0.5, 0]], "relaxed_in": "r²SCAN", "starting_structure": "a calculated one from the Alexandria database"}, "values": {"anisotropy_constant_MJ_per_m3": -0.72, "anisotropy_energy_meV_per_magnetic_atom": -0.11, "easy_plane_at_right_angles_to": "c", "direction_is_clear_of_the_k_point_error": true, "field_that_turns_it_out_of_the_plane_T": 5.5, "spin_magnetisation_T": 0.33, "orbital_moments_μB": {"spins along c": {"Ni": 0.04, "Pt": 0.046}, "spins along a": {"Ni": 0.025, "Pt": 0.053}}}, "ground_state": {"method": "r²SCAN", "program": "dft", "energy_above_hull_meV_per_atom": 58, "magnetic_order": "ferromagnetic"}, "notes_on_the_results": {"notes": ["Spin–orbit coupling is added to the collinear state by second variation. In r²SCAN the spin moments within atomic spheres are Ni 0.68, Pt 0.16 μB.", "The spins lie in the plane at right angles to c. Along c they cost 0.111 meV per magnetic atom more, so K = −0.72 MJ/m³, to within about 0.26 from the k-points and how they are summed.", "In meV per magnetic atom, the energy along a less that along c is made of −0.0295 from spin–orbit coupling in second variation with smearing, −0.0794 from removing the smearing and −0.0025 from the dipolar fields between the atoms (without a sample's shape). Half the change in each element's spin–orbit energy is Ni +0.0019, Pt +0.0065, Zn −0.0092. That splits what two elements cause together equally between them, and would add up to the first part if second order were exact. Here the shares add up to −0.0008, which is far from it, so they are at best a rough guide to which element causes the anisotropy.", "Orbital moments are means over a site's atoms, projected on orthogonalised (Löwdin) atomic orbitals, in second variation, and positive where parallel to the atom's spin.", "As a magnet it has no easy axis, and so no magnetic hardness.", "The dipolar part is summed over the spin density of the run without spin–orbit coupling. It leaves out each atom's field on itself, taking an atom to be all the points that lie nearest to it. With touching spheres as the atoms, it would be −0.002 meV per magnetic atom, in place of −0.003.", "In its projected form, r²SCAN sees the spin density only along the direction that is being tested, so a tilt of the spins away from that direction has no exchange field. Symmetry lets the spins cant when they lie along some of these directions. The projected form leaves out the energy of that canting, which can exceed the whole anisotropy, and reverse its sign.", "By the DFT code's own check, second variation's spin–orbit part may be off even in sign, through terms of higher order in the coupling or too coarse a k-mesh.", "The finest k-mesh has 18,522 points. The directions' energies are summed on it by tetrahedra, which have no smearing but converge more slowly with the k-mesh. The density, the spin and orbital moments and the elements' shares have a Gaussian smearing of 0.1 eV. The PAW data and the cutoff, of 627 eV, are the defaults of the DFT code."]}, "run_times": {"this_property": ["r²SCAN single point (4 atoms, 686 k-points, spin-polarised): 23 s on 4 vCPUs (Intel Xeon).", "NumPy and SciPy, dipolar sum over the spin density: 2 s on 4 vCPUs (Intel Xeon).", "r²SCAN single point with force-theorem magnetic anisotropy, continued from the converged state, 2 runs (4 atoms, 686 k-points, spin-polarised): 2.3 min (5,488-point k-mesh for the non-self-consistent bands) and 4.2 min (18,522-point k-mesh for the non-self-consistent bands) on 4 vCPUs (Intel Xeon).", "Together these used 28 vCPU-minutes."]}}